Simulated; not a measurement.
{"formula": "CaZn", "space_group": "Pnma", "property": "electric field gradients and quadrupole couplings", "method": {"name": "r²SCAN", "program": "dft", "known_error": "In our tests on 74 crystals, 83 quadrupole couplings of various elements lay typically 10% from the measured ones, and within 25% four times in five, though small ones can be far off."}, "notes": ["The gradients are for atoms at rest. Vzz is the tensor's principal value of largest size. A coupling is the size of eQVzz/h, for the isotope's tabulated quadrupole moment Q (Stone, IAEA, INDC(NDS)-0833, 2021)."], "caution": "Some of these results are doubtful; see the notes after them.", "structure": {"cell": {"a": 7.982, "b": 4.447, "c": 5.92}, "sites": [["Ca", "4c", 0.1785, 0.25, 0.118], ["Zn", "4c", 0.0282, 0.25, 0.6026]], "relaxed_in": "r²SCAN", "starting_structure": "a calculated one from the Open Quantum Materials Database"}, "values": {"sites": {"Ca": {"Vzz_1e21_V_per_m2": 1.68, "asymmetry": 0.86, "isotope": "43Ca", "quadrupole_coupling_size_MHz": 1.65, "highest_NQR_line_MHz": 0.327}, "Zn": {"Vzz_1e21_V_per_m2": -3.76, "asymmetry": 0.53, "Vzz_axis": "along b", "isotope": "67Zn", "quadrupole_coupling_size_MHz": 11.1, "highest_NQR_line_MHz": 3.17}}}, "ground_state": {"method": "r²SCAN", "program": "dft", "energy_above_hull_meV_per_atom": 0, "magnetic_order": "none"}, "notes_on_the_results": {"notes": ["At Zn, a coarser mesh of k-points changes the gradient by 6%.", "At Ca, a coarser mesh of k-points may change the gradient by up to a quarter, or by 0.04 × 10²¹ V/m² where it is small.", "Where the asymmetry is near 1, Vzz's sign and axis say little.", "The remaining notes are on the crystal's structure and ground state.", "The crystal's relaxation moved far from the starting structure."]}, "run_times": {"this_property": ["r²SCAN single point with electric field gradients, 2 runs (8 atoms): 10 s (864 k-points) and 31 s (1,820 k-points) on 16 vCPUs (Intel Xeon)."]}}